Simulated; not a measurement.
{"formula": "Sr4CrTaO8", "space_group": "Cmmm", "property": "phonon spectrum", "method": {"name": "harmonic phonons by finite displacements in r²SCAN+U", "program": "The DFT code for the forces and phonopy 4.13 for the interpolation, with our own scripts for the force constants and sums", "known_error": "In our tests of r²SCAN on magnetic insulators, mostly with a U, the highest optical frequency at Γ, without any longitudinal shift, was typically 1% from the measured one and at worst 35% (17 crystals), and the entropy, which lacks the spins' part, up to 22% too low (4)."}, "notes": ["The force constants are from frozen waves at 8 distinct wavevectors, on a superlattice that is at least 11 Å across.", "Its magnetic state has less symmetry than its space group, as has any distortion that comes with it, which can split modes, and where it makes two kinds of one named point, the softer is listed.", "The LO–TO splitting is from Born charges and ε∞ found by perturbation theory with PBEsol+U, on the crystal as relaxed in PBEsol+U, with a U of 2.8 eV on Cr, so the longitudinal modes and the highest frequency are less sure than the rest.", "The sums over the modes are given whether or not the crystal survives to each temperature, and leave out anharmonicity, thermal expansion and the spins' part.", "An instability between the calculated wavevectors could be missed, as could a weak one to a uniform strain.", "The Debye temperature is that of a Debye spectrum with the same mean frequency, and can lie far from the usual one, which rests on the sound waves.", "The dispersion's lines are in the reciprocal axes of the conventional cell, and run from Γ up to the wave that doubles the primitive cell. A point with * is interpolated, which is least sure for the lowest branches, and can make a real mode imaginary. At ζ = 0 the longitudinal modes have their shift for that direction. The moments make some equivalent directions unlike. Each line is only one of those, and its indices don't say which.", "Wavevectors q are in the reciprocal axes of the conventional cell. After ≡ comes the shortest equivalent one.", "The values leave out spin–orbit coupling.", "The remaining notes are on the crystal's structure and ground state.", "In our tests on oxides, the gap in r²SCAN with a U missed measured ones by 0.5 eV on average, and was about as often too wide as too narrow.", "r²SCAN+U can choose the wrong magnetic order, or give one to a crystal that really has none."], "structure": {"cell": {"a": 5.545, "b": 12.671, "c": 5.537}, "sites": [["Sr", "4i", 0, 0.3515, 0], ["Sr", "4j", 0, 0.145, 0.5], ["Cr", "2a", 0, 0, 0], ["Ta", "2c", 0.5, 0, 0.5], ["O", "4i", 0, 0.1602, 0], ["O", "4j", 0, 0.3404, 0.5], ["O", "8o", 0.2501, 0, 0.2513]], "relaxed_in": "r²SCAN+U (U = 1 eV on Cr)", "starting_structure": "a guess, made by putting other elements into another crystal's structure, and relaxing or resizing it with learned potentials"}, "values": {"has_imaginary_modes": false, "highest_frequency_cm-1": 866, "optical_frequencies_at_gamma_cm-1": [70, 93, 97, 108, 110, 116, 119, 139, 143, 144, 147, 167, 181, 204, 206, 210, 223, 235, 238, 257, 259, 263, 314, 323, 335, 387, 398, 402, 405, 407, 445, 454, 495, 506, 602, 632, 634, 703, 866], "frequencies_at_zone_boundary_cm-1": {"q = (1, 0, 0) ≡ (0, 1, 0)": [67, 68, 70, 81, 97, 99, 108, 113, 115, 129, 144, 144, 145, 147, 163, 176, 179, 204, 211, 232, 235, 245, 251, 258, 267, 313, 327, 330, 397, 402, 406, 407, 430, 456, 479, 504, 595, 633, 635, 647, 703, 866], "q = (1/2, 1/2, 0)": [75, 88, 89, 94, 102, 106, 117, 125, 131, 152, 158, 165, 166, 167, 178, 179, 181, 204, 207, 228, 240, 251, 254, 291, 292, 308, 346, 359, 384, 390, 395, 427, 429, 441, 488, 497, 532, 574, 652, 697, 793, 851], "q = (0, 0, 1/2)": [75, 86, 88, 94, 103, 104, 108, 119, 131, 140, 144, 166, 172, 176, 177, 184, 207, 211, 215, 228, 230, 234, 275, 292, 299, 308, 351, 363, 366, 388, 395, 405, 432, 459, 471, 500, 503, 584, 654, 696, 796, 852], "q = (1, 0, 1/2) ≡ (0, 1, 1/2)": [80, 81, 89, 107, 108, 110, 122, 127, 133, 152, 152, 155, 170, 170, 175, 175, 190, 194, 199, 212, 234, 248, 262, 287, 292, 312, 342, 360, 389, 392, 396, 424, 430, 453, 493, 497, 544, 568, 654, 696, 786, 850], "q = (1/2, 1/2, 1/2)": [81, 84, 85, 108, 114, 119, 124, 124, 125, 137, 147, 148, 156, 157, 198, 200, 204, 217, 244, 245, 261, 266, 281, 288, 303, 312, 314, 357, 365, 387, 422, 425, 427, 452, 493, 493, 528, 572, 624, 628, 805, 843]}, "dispersion_cm-1": {"(ζ, 0, 0)": {"ζ = 0": [0, 0, 0, 70, 93, 98, 108, 110, 116, 119, 139, 144, 147, 167, 174, 181, 204, 206, 223, 223, 235, 257, 258, 259, 263, 314, 335, 376, 387, 398, 405, 407, 440, 445, 454, 495, 506, 602, 632, 703, 746, 866], "ζ = 1/2*": [74, 87, 91, 92, 108, 109, 109, 128, 129, 147, 152, 163, 168, 169, 175, 183, 191, 206, 210, 223, 231, 254, 255, 288, 300, 310, 345, 360, 382, 392, 393, 415, 440, 450, 466, 506, 529, 576, 652, 697, 793, 851], "ζ = 1": [67, 68, 70, 81, 97, 99, 108, 113, 115, 129, 144, 144, 145, 147, 163, 176, 179, 204, 211, 232, 235, 245, 251, 258, 267, 313, 327, 330, 397, 402, 406, 407, 430, 456, 479, 504, 595, 633, 635, 647, 703, 866]}, "(0, ζ, 0)": {"ζ = 0": [0, 0, 0, 70, 93, 97, 108, 110, 116, 119, 139, 143, 144, 147, 167, 189, 204, 206, 210, 223, 238, 257, 258, 259, 263, 314, 323, 335, 398, 402, 405, 407, 442, 454, 478, 495, 602, 632, 634, 637, 703, 866], "ζ = 1/2*": [42, 42, 81, 82, 83, 102, 103, 108, 113, 116, 144, 144, 149, 155, 167, 168, 183, 199, 225, 227, 242, 251, 255, 258, 263, 314, 326, 331, 399, 400, 406, 407, 430, 460, 486, 494, 597, 633, 635, 642, 703, 866], "ζ = 1": [67, 68, 70, 81, 97, 99, 108, 113, 115, 129, 144, 144, 145, 147, 163, 176, 179, 204, 211, 232, 235, 245, 251, 258, 267, 313, 327, 330, 397, 402, 406, 407, 430, 456, 479, 504, 595, 633, 635, 647, 703, 866]}, "(0, 0, ζ)": {"ζ = 0": [0, 0, 0, 70, 93, 97, 108, 115, 116, 119, 139, 143, 144, 167, 173, 181, 204, 206, 210, 235, 238, 257, 258, 259, 266, 314, 323, 387, 387, 398, 402, 405, 440, 445, 454, 495, 506, 602, 634, 703, 744, 866], "ζ = 1/4*": [49, 57, 88, 88, 95, 98, 111, 112, 125, 133, 150, 152, 160, 162, 173, 182, 203, 207, 211, 227, 235, 241, 272, 279, 282, 314, 335, 373, 379, 395, 401, 403, 434, 452, 464, 498, 504, 592, 643, 701, 769, 861], "ζ = 1/2": [75, 86, 88, 94, 103, 104, 108, 119, 131, 140, 144, 166, 172, 176, 177, 184, 207, 211, 215, 228, 230, 234, 275, 292, 299, 308, 351, 363, 366, 388, 395, 405, 432, 459, 471, 500, 503, 584, 654, 696, 796, 852]}}, "density_of_states": {"bin_width_cm-1": 50, "percent_of_modes": [0, 9, 16, 15, 10, 9, 5, 8, 7, 6, 3, 3, 3, 2, 1, 1, 1, 2]}, "mean_frequency_cm-1": 303, "mean_frequency_by_element_cm-1": {"Sr": 137, "Cr": 330, "Ta": 192, "O": 397}, "debye_temperature_of_the_mean_frequency_K": 582, "widest_gap_cm-1": 36, "branch_groups": [{"branches": 41, "range_cm-1": [0, 807], "kinetic_energy_percent": {"O": 56, "Sr": 29}}, {"branches": 1, "range_cm-1": [843, 866], "kinetic_energy_percent": {"O": 98}}], "zero_point_energy_meV_per_atom": 56.4, "vibrational_free_energy_meV_per_atom": {"50 K": 56, "100 K": 54, "200 K": 42, "298 K": 22, "600 K": -77, "1000 K": -266}, "vibrational_entropy_J_per_K_mol_atoms": {"50 K": 1.7, "100 K": 6.4, "200 K": 15.9, "298 K": 23.4, "600 K": 38.9, "1000 K": 51.2}, "isochoric_heat_capacity_J_per_K_mol_atoms": {"50 K": 4.0, "100 K": 10.1, "200 K": 17.1, "298 K": 20.3, "600 K": 23.5, "1000 K": 24.4}, "isochoric_specific_heat_at_298_K_J_per_g_K": 0.4, "mean_on_site_force_constant_N_per_m": {"Sr": 114, "Cr": 378, "Ta": 555, "O": 184}, "rms_displacement_along_one_axis_at_298_K_Å": {"Sr": 0.081, "Cr": 0.055, "Ta": 0.053, "O": 0.089}, "rms_displacement_along_one_axis_at_0_K_Å": {"Sr": 0.04, "Cr": 0.035, "Ta": 0.026, "O": 0.059}, "rms_displacement_by_axis_at_298_K_Å": {"Sr": {"a": 0.087, "b": 0.067, "c": 0.087}, "Cr": {"a": 0.051, "b": 0.063, "c": 0.051}, "Ta": {"a": 0.049, "b": 0.061, "c": 0.049}, "O": {"a": 0.092, "b": 0.084, "c": 0.091}}}, "ground_state": {"method": "r²SCAN+U", "program": "dft", "energy_above_hull_meV_per_atom": 0, "magnetic_order": "antiferromagnetic"}, "notes_on_the_results": {"notes": ["The optical frequencies at Γ are without the shift of the longitudinal modes, which takes none above the highest.", "The zone's boundary is listed only where a wave doubles the cell. The softest mode there has 41% of its kinetic energy on Sr, 35% on Ta and 16% on O, and moves the atoms mostly along a.", "The forces are those of its calculated antiferromagnetic order at 0 K."]}, "run_times": {"this_property": ["r²SCAN+U single point, 119 runs (spin-polarised): from 19 s (28 atoms, 48 k-points) to 1.7 min (56 atoms, 24 k-points) on 16 vCPUs (AMD EPYC), summing to 1.8 h.", "PBEsol+U single point (28 atoms, 24 k-points, spin-polarised): 25 s on 4 vCPUs (AMD EPYC).", "PBEsol+U single point (28 atoms, 120 k-points, spin-polarised): 21 s on 16 vCPUs (AMD EPYC).", "PBEsol+U relaxation (28 atoms, 24 k-points, spin-polarised, 5 steps): 16 s on 16 vCPUs (AMD EPYC).", "PBEsol+U single point with band energies, 2 runs (28 atoms, 120 k-points, spin-polarised): 40 s (bands at 48 k-points) and 47 s (bands at 81 k-points) on 16 vCPUs (AMD EPYC).", "PBEsol+U DFPT permittivity and Born charges with their ground state (28 atoms, 36 k-points, further k-points of its own for the field's response, spin-polarised): 2.1 min on 16 vCPUs (AMD EPYC).", "phonopy, phonon spectrum and thermal properties from given force constants (14 atoms): 4 s on 4 vCPUs (AMD EPYC).", "phonopy, phonon density of states from given force constants (14 atoms): 2 s on 4 vCPUs (AMD EPYC).", "phonopy, phonon dispersion from given force constants (14 atoms): 2 s on 4 vCPUs (AMD EPYC).", "Together these used 30 vCPU-hours."]}}